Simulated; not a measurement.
{"formula": "ScIrZn4", "space_group": "F-43m", "property": "relaxed structure and formation energy", "method": {"name": "r²SCAN", "program": "dft", "known_error": "On alloys and other crystals with few anions or none in our tests, it missed measured formation enthalpies by 0.05 eV per atom and volumes by 1.5% on average. Its competing phases and elements may have used one too. Put on one zero, their energies agreed within 0.13 meV per atom in nine of ten, but about one magnetic run in fifty ended in another state."}, "notes": ["A learned potential took the relaxation's first steps, and DFT finished it. No distortion of lower symmetry was looked for, except any that an order of spins or orbitals brings, so the crystal may be unstable against one.", "The values with spin–orbit coupling rest on a further run, with no atom moved. All the others leave it out.", "The hull is built from a list of measured and predicted phases of these elements, in the same method. Most of those were relaxed by a learned potential and then loosely by DFT, which in a few left the potential's cell as it was.", "In our tests the cohesive energies of 22 transition metals missed by 0.4 eV per atom on average, and a compound carries its elements' errors in proportion.", "Our list of phases has no other structure of this formula, so none was compared.", "In an intermetallic compound, boride, carbide or silicide of a transition metal, the gap in r²SCAN can be too wide as well as too narrow."], "structure": {"cell": {"a": 6.985}, "sites": [["Sc", "4a", 0, 0, 0], ["Ir", "4c", 0.25, 0.25, 0.25], ["Zn", "16e", 0.6245, 0.6245, 0.6245]], "relaxed_in": "r²SCAN", "before_relaxation": {"source": "a calculated one from the Alexandria database", "space_group": "F-43m", "cell": {"a": 7.065}, "sites": [["Sc", "4a", 0, 0, 0], ["Ir", "4c", 0.25, 0.25, 0.25], ["Zn", "16e", 0.6245, 0.6245, 0.6245]]}}, "values": {"formation_energy_eV_per_atom": -0.517, "energy_above_hull_meV_per_atom": 0, "cohesive_energy_eV_per_atom": 3.36, "band_gap_eV": 0.74, "gap_is_direct": true, "least_direct_gap_eV": 0.74, "density_g_per_cm3": 9.72, "volume_Å3_per_atom": 14.2, "magnetic_order": "none", "formation_energy_with_spin_orbit_eV_per_atom": -0.511, "band_gap_with_spin_orbit_eV": 0.71, "least_direct_gap_with_spin_orbit_eV": 0.71, "dimensions_of_bonding": 3, "is_polar": false, "nearest_neighbours_Å": {"Zn–Zn": 2.46, "Ir–Zn": 2.89, "Sc–Zn": 2.9}, "neighbours": {"Sc": "12 Zn at 2.90 Å and 4 Ir at 3.02 Å", "Ir": "12 Zn at 2.89 Å and 4 Sc at 3.02 Å", "Zn": "6 Zn (3 at 2.46 and 3 at 2.48 Å), 3 Ir at 2.89 Å and 3 Sc at 2.90 Å [icosahedron]"}, "lowest_mixture_of_other_formulas": [{"formula": "ScIr2Zn20", "space_group": "Fd-3m", "share_of_atoms": 0.597, "formation_energy_eV_per_atom": -0.24, "structure_is_by_analogy": true}, {"formula": "ScIr", "space_group": "Pm-3m", "share_of_atoms": 0.229, "formation_energy_eV_per_atom": -1.122, "structure_is_from": "the Materials Project"}, {"formula": "Sc3Zn17", "space_group": "Im-3", "share_of_atoms": 0.173, "formation_energy_eV_per_atom": -0.263, "structure_is_from": "the Materials Project"}], "energy_above_that_mixture_meV_per_atom": -71}, "notes_on_the_results": {"notes": ["The formation energy is relative to hcp Sc (ferromagnetic in r²SCAN, unlike the real metal; the moments lower it by about 40 meV per atom), fcc Ir and hcp Zn.", "The relaxed crystal is itself among the listed phases, one from Alexandria.", "No moments survive from a start with parallel spins.", "The band gap is direct, at W."]}, "run_times": {"relaxation_and_ground_state": ["The learned potential PET-MAD, first guess at the structure, which DFT may not use (6 atoms): 9 s on 4 vCPUs (Intel Xeon).", "r²SCAN single point, 3 runs (6 atoms): from 4 s (432 k-points) to 10 s (5×5×5 k-mesh, spin-polarised) on 4 vCPUs (AMD EPYC), summing to 20 s.", "r²SCAN relaxation (6 atoms, 5×5×5 k-mesh, 5 steps): 10 s on 4 vCPUs (AMD EPYC).", "r²SCAN single point with band energies, 2 runs (6 atoms, 5×5×5 k-mesh): 7 s (bands at 24 k-points) and 10 s (bands at 49 k-points) on 4 vCPUs (AMD EPYC).", "r²SCAN+SOC single point with band energies (6 atoms, 4×4×4 k-mesh, bands at 9 k-points): 14 s on 4 vCPUs (AMD EPYC).", "Together these used 4.7 vCPU-minutes."]}}